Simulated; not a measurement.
{"formula": "Sc6CuSe2", "space_group": "P-62m", "property": "orbital make-up of the electronic states", "method": {"name": "r²SCAN, with Löwdin's projections of the states", "program": "our DFT code", "known_error": "In our tests on 61 crystals, our DFT code and VASP agreed within 0.05 eV on a centre and 1 point on a share nine times in ten, but another choice of orbitals often changes a share by 10 to 60% of itself, and typically moves a centre by 0.1 eV, or by 0.3 for an early metal's d and 0.7 for a metal's p."}, "notes": ["Our DFT code projects the states on free atoms' orbitals, made orthogonal by Löwdin's method, and our own script averages over energy, so counts and shares are approximate.", "A shell's centre is the mean energy of the middle 80% of its filled states, over all its element's atoms, and its marks are the means around their 10% and 90% points. Its count includes its share of the bonds, so a formally empty shell has one too.", "Energies are from the Fermi level, and states are counted down to −12 eV, or −17 for Sc 3d and Se 4p. A shell may have gaps between its marks, so its centre is a mean and needn't be a level. Weight in a distant band can pull a mark far out, and the centre too.", "Densities of states are of both spins, and are converged to about 5%, except beside narrow peaks and in dips. Those at the Fermi level are averaged over about 0.1 eV, so beside a steep edge they take in its tail.", "The rest of the states lies in shells that aren't named, such as most elements' outer s, or in no orbital, as between the atoms. Most metals' empty p shells aren't projected on, so their neighbours' counts and shares take in part of that weight.", "The d shell of Sc is wide enough to take in part of the neighbours' states, so its weight in the filled states and at the Fermi level can be too high.", "These states are calculated without spin–orbit coupling, which would split Se 4p."], "caution": "The crystal's structure or ground state is in some doubt; see the notes after the results.", "values": {"filled_shells": {"Sc 3d": {"electrons_per_atom": 2.0, "centre_eV": -1.39, "lower_mark_eV": -5.1, "upper_mark_eV": -0.1}, "Cu 3d": {"electrons_per_atom": 9.6, "centre_eV": -3.7, "lower_mark_eV": -3.9, "upper_mark_eV": -3.5}, "Se 4p": {"electrons_per_atom": 4.7, "centre_eV": -5.08, "lower_mark_eV": -6.1, "upper_mark_eV": -3.4}}, "states_at_the_fermi_level_per_eV_per_atom": 0.95, "mean_states_per_eV_per_atom_in_ranges_from_the_fermi_level": {"−1.5 to 0 eV": 0.79, "−0.3 to 0 eV": 1.16, "0 to 0.3 eV": 0.93, "0 to 1.5 eV": 0.87}, "shares_at_the_fermi_level_percent": {"Sc 3d": 86, "Cu 3d": 1, "Se 4p": 1, "the rest": 11}, "states_at_the_fermi_level_per_eV_per_atom_of_its_element": {"Sc 3d": 1.23, "Cu 3d": 0.12, "Se 4p": 0.044}}, "structure": {"cell": {"a": 7.483, "c": 3.686}, "sites": [["Sc", "3f", 0.4006, 0, 0], ["Sc", "3g", 0.7472, 0, 0.5], ["Cu", "1a", 0, 0, 0], ["Se", "2d", "1/3", "2/3", 0.5]], "relaxed_in": "r²SCAN", "starting_structure": "a calculated one from the Open Quantum Materials Database"}, "ground_state": {"method": "r²SCAN", "program": "our DFT code", "energy_above_hull_meV_per_atom": 82, "magnetic_order": "ferromagnetic", "kind_of_order_is_decided_in_this_method": false}, "notes_on_the_results": {"notes": ["Within 1.5 eV of the Fermi level the density of states, per eV and atom and averaged over about 0.1 eV, is highest (1.29) at +1.25 eV. Within 1.5 eV of the Fermi level it is lowest (0.38) at the lower end of that range.", "The remaining notes are on the crystal's structure and ground state.", "The magnetic order is undecided, since the lowest states are too close to rank with confidence. DFT often gives a metal weak moments that the real one lacks, so this one's may not be real."]}, "run_times": {"this_property": ["Our DFT code, r²SCAN single point with density of states, 2 runs (9 atoms, 1,800-point k-mesh for the density of states, spin-polarised): 46 s (360 k-points) and 96 s (1,215 k-points) on 16 vCPUs (AMD EPYC)."]}}